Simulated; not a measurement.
{"formula": "Ca2MgSn3Te6", "space_group": "C2/m", "property": "Mössbauer parameters", "of": {"nucleus": "119Sn"}, "method": {"name": "r²SCAN+rVV10", "program": "dft", "known_error": "In our tests its isomer shifts missed 27 measured ones by 0.12 mm/s on average, and its splittings were typically a quarter off, and too large for tin(II)."}, "notes": ["The parameters are for atoms at rest. Velocities are for the γ ray of 23.87 keV. The splitting has the sign of eQVzz, for the excited level's tabulated quadrupole moment Q of −132 mb (Stone, IAEA, INDC(NDS)-0833, 2021). A site's number counts its element's sites in the structure's order.", "The isomer shift is against CaSnO₃ or SnO₂, from the density at the nucleus by a straight line that is fitted to the measured shifts of 27 sites. How well it ranks similar crystals hasn't been tested.", "Spin–orbit coupling is left out, which can move the gradients at and beside Sn and Te. In our tests it moved some heavy elements' by next to nothing, and Bi's in Bi₂Se₃ by over half.", "The remaining notes are on the crystal's structure and ground state.", "Without spin–orbit coupling, a narrow gap in r²SCAN+rVV10 of a compound of Sb, Te, Hg or Tl can be too wide as well as too narrow."], "structure": {"cell": {"a": 19.424, "b": 4.456, "c": 8.95, "beta": 103.52}, "sites": [["Ca", "4i", 0.3347, 0, 0.6676], ["Mg", "2a", 0, 0, 0], ["Sn", "2c", 0, 0, 0.5], ["Sn", "4i", 0.3343, 0, 0.164], ["Te", "4i", 0.1578, 0, 0.0803], ["Te", "4i", 0.1671, 0, 0.5829], ["Te", "4i", 0.4977, 0, 0.2364]], "relaxed_in": "r²SCAN+rVV10", "starting_structure": "a calculated one from the Alexandria database"}, "values": {"sites": {"Sn1": {"isomer_shift_mm_per_s": 3.77, "quadrupole_splitting_mm_per_s": 0.17, "Vzz_1e21_V_per_m2": -1.92, "asymmetry": 0.51, "Vzz_axis": "at 21° to its shortest bond (to Te)"}, "Sn2": {"isomer_shift_mm_per_s": 3.78, "quadrupole_splitting_mm_per_s": -0.09, "Vzz_1e21_V_per_m2": 1.06, "asymmetry": 0.56, "Vzz_axis": "at 60° to its shortest bond (to Te)"}}, "mean_isomer_shift_mm_per_s": 3.77}, "ground_state": {"method": "r²SCAN+rVV10", "program": "dft", "energy_above_hull_meV_per_atom": 62, "magnetic_order": "none"}, "notes_on_the_results": {"notes": ["By Löwdin's projections, Sn1's valence shell holds 1.94 s and 1.81 p electrons, of which the p orbital along the axis of Vzz holds 0.61 electrons, and the two across it 0.60 each on average; Sn2's valence shell holds 1.93 s and 1.82 p electrons, of which the p orbital along the axis of Vzz holds 0.60 electrons, and the two across it 0.61 each on average. These counts move charge from anions to cations, so they compare only between sites with like neighbours, and to about 0.03 electron. In our tests an imbalance of under 0.2 electron followed the gradient poorly. In a few test crystals an s electron was worth about +3.6 mm/s of shift, and a p electron −0.4."]}, "run_times": {"this_property": ["r²SCAN+rVV10 single point with electric field gradients (12 atoms, 120 k-points): 12 s on 16 vCPUs (AMD EPYC).", "r²SCAN+rVV10 single point (12 atoms, 120 k-points): 19 s on 16 vCPUs (AMD EPYC).", "Together these used 8.3 vCPU-minutes."]}}